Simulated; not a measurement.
{"property": "how strain changes a hop's barrier", "host": "zinc-blende GaP", "formula": "GaP", "defect": "an interstitial Ru", "symbol": "Ru_i", "method": "Plane-wave PAW DFT, in a supercell of 256 sites with one k-point away from Γ, Gaussian smearing of 0.01 eV and no symmetry, at 0 K and without vibrations, dispersion or spin–orbit coupling. The starts are the lowest form and the highest saddle of the lowest path for long-range travel that a search with elastic bands had found in r²SCAN, without strain and with an older build. r²SCAN relaxed the atoms to 0.005 eV/Å without strain, and to 0.01 at each strain of the series. The saddle, to twice those forces, came from a minimum-mode search that tested its curvature and order once but not its ends, and was mostly followed by relaxations across that mode and our own Newton steps along it. HSE06, PBEsol and DD-r²SCAN each moved the atoms again, without strain. Each method has its own lattice and elastic constants, and its cutoff's middle is 450 eV in r²SCAN, 390 eV in HSE06, 390 eV in PBEsol and 450 eV in DD-r²SCAN. DD-r²SCAN is a dielectric-dependent global hybrid on r²SCAN, whose 10.7% of exact exchange is the inverse of r²SCAN's optical permittivity. Each relaxed cell was searched for lower electronic states. A strained one starts from the unstrained structure and magnetic order, so another form may come lower under strain. Dipoles come from the stress less the perfect supercell's, averaged over the defect's own symmetry. Charged formation energies have Kumagai and Oba's correction, with r²SCAN's static permittivity and its slope in the strain. Their dipoles take the band edge's own slope, in place of the program's estimated offset. A barrier is a plain difference of energies.", "known_error": "This kind missed its check against measurements. The main methods missed five measured migration volumes, all small, by 93% of their mean size on average. Only one was in a host with a gap, germanium, where r²SCAN has the right sign but over twice the size. No saddle's anisotropy was checked. A migration volume can depend on the supercell's size, mostly in oxides and Ge. In r²SCAN a larger supercell changed 13 of 77 migration volumes by over 10% and 0.5 Å³, with a median of 19% among those. Ten of them were among the 32 in oxides, and two among the five in Ge.", "definitions": "Strain and stress are positive in tension. The conventional cell's a lies along x and its b in the plane of x and y, and tensors are listed as xx, yy, zz, yz, xz and xy. The elastic dipole is minus the formation energy's slope in the strain, with the atoms' chemical potentials fixed. The relaxation volume is that energy's slope in the pressure, where 1 Å³ is 6.24 meV/GPa. It's the crystal's change of volume at a fixed number of sites. An atom's listed neighbours are only its nearest, and may leave out bonds that are over about a tenth longer. A charged defect's values depend on where its electrons go, and have the Fermi level tied to the valence band's top unless they name the conduction band. Where a strain splits either edge, dipoles and slopes take its mean. The barrier is the saddle's energy over the lowest form's, which needn't lie beside it, and leaves out the defect's formation. The migration dipole is the saddle's less the mean over the lowest form's orientations, and a positive migration volume means that pressure raises the barrier. Under biaxial strain the crystal is a film on the named plane with a free face, and under uniaxial stress a bar along the named direction with free sides, both by linear elasticity. Planes or directions that are alike in r²SCAN are listed apart where another method tells them apart. They may be alike only by chance. Otherwise that method's state has less symmetry, or a slight distortion was averaged away in r²SCAN, and then which of them is singled out is arbitrary. Slopes are for the printed orientation under each equivalent plane or direction. The series takes at each sign the one that lowers the energy most, as if the defect could turn, and does so for the form and the saddle separately, so it gives the easiest copy of this hop, which needn't be enough for long-range travel. The barrier's slopes hold only while a strain splits the lowest form's orientations by less than kT.", "notes": ["By the search, a change of spin on the way could lower the barrier.", "This charge needn't be the stable one at a given Fermi level.", "The series changes the barrier by more than the margin at which the search met another saddle on this path. No such rival was strained, so at the larger strains this needn't be the barrier to travel.", "In r²SCAN the program doubted the state or energy of the saddle (changed_orbitals).", "PBEsol has no value for the saddle, since its spin was shared out differently.", "In r²SCAN the search for lower electronic states lowered the saddle by 0.14 eV, and the values are for that lower state.", "At a biaxial strain of +2% in r²SCAN, the saddle may have changed its form, as an atom moved 0.30 Å, its spin moved and its energy is 58 meV lower than the stresses account for.", "At a biaxial strain of +2% in r²SCAN, the search took the saddle to another electronic state, 0.02 eV lower."], "host_crystal": {"space_group": "F-43m", "a_b_c_Å": {"r²SCAN": [5.452, 5.452, 5.452], "HSE06": [5.465, 5.465, 5.465], "PBEsol": [5.438, 5.438, 5.438], "DD-r²SCAN": [5.444, 5.444, 5.444]}, "volume_per_atom_Å3": {"r²SCAN": 20.26, "HSE06": 20.4, "PBEsol": 20.1, "DD-r²SCAN": 20.17}, "bulk_modulus_GPa": {"r²SCAN": 88, "HSE06": 88, "PBEsol": 85, "DD-r²SCAN": 91}, "elastic_constants_in_r²SCAN_GPa": {"C11": 142, "C12": 61, "C44": 73}, "band_gap_eV": {"r²SCAN": 1.85, "HSE06": 2.27, "PBEsol": 1.46, "DD-r²SCAN": 2.35}, "gap_under_pressure_meV_per_GPa": {"r²SCAN": -19.1, "HSE06": -20.1, "PBEsol": -21.1, "DD-r²SCAN": -17.8}}, "lowest_form": {"charge": 2, "net_spin_μB": 0, "structure_in_r²SCAN": {"point_group_within_0.04_Å": "-43m", "in_words": "One Ru lies between the sites, with 4 Ga at 2.56 Å and 6 P at 2.67 Å.", "nearest_atoms_Å": ["Ru 0.00 0.00 0.00", "Ga -1.48 1.48 1.48", "Ga 1.48 -1.48 1.48", "Ga -1.48 -1.48 -1.48", "Ga 1.48 1.48 -1.48", "P 0.00 0.00 -2.67", "P 0.00 -2.67 0.00", "P 2.67 0.00 0.00", "P -2.67 0.00 0.00", "P 0.00 2.67 0.00", "P 0.00 0.00 2.67"]}, "Bader_charges_and_volumes_in_r²SCAN": "Ru +0.16 e and 16.4 Å³; the perfect host's Ga +0.92 e and 14.7 Å³; the perfect host's P -0.92 e and 25.8 Å³", "elastic_dipole_eV": {"r²SCAN": [4.0, 4.0, 4.0, 0.0, 0.0, 0.0], "HSE06": [3.4, 3.4, 3.4, 0.0, 0.0, 0.0], "PBEsol": [3.0, 3.0, 3.0, 0.0, 0.0, 0.0], "DD-r²SCAN": [3.8, 3.8, 3.8, 0.0, 0.0, 0.0]}, "relaxation_volume_Å3": {"r²SCAN": 7.2, "HSE06": 6.2, "PBEsol": 5.7, "DD-r²SCAN": 6.7}, "relaxation_volume_with_the_Fermi_level_at_the_conduction_band_Å3": {"r²SCAN": 1.1, "HSE06": -0.2, "PBEsol": -1.0, "DD-r²SCAN": 1.0}}, "saddle": {"charge": 2, "net_spin_μB": 0, "structure_in_r²SCAN": {"point_group_within_0.04_Å": "1", "in_words": "One Ru lies between the sites, with 3 P at 2.25 to 2.47 Å, 1 Ga at 2.38 Å and 2 Ga at 2.58 to 2.66 Å. The host's other largest moves are Ga by 0.44 Å. The largest moments, in μB, are 0.44 on Ru.", "nearest_atoms_Å": ["Ru 0.00 0.00 0.00", "P -0.18 2.14 -0.66", "P -0.21 -0.72 2.23", "Ga -2.03 0.67 1.04", "P 2.35 -0.60 -0.49", "Ga 1.15 0.72 -2.19", "Ga 1.09 -2.27 0.87"]}, "Bader_charges_and_volumes_in_r²SCAN": "Ru -0.02 e and 18.2 Å³", "elastic_dipole_eV": {"r²SCAN": [10.2, 9.9, 10.8, 0.3, 0.0, 0.9], "HSE06": [9.2, 10.0, 11.0, 0.5, -0.3, 0.7], "DD-r²SCAN": [10.1, 10.2, 11.1, 0.3, -0.3, 0.8]}, "relaxation_volume_Å3": {"r²SCAN": 18.8, "HSE06": 18.4, "DD-r²SCAN": 18.5}, "relaxation_volume_with_the_Fermi_level_at_the_conduction_band_Å3": {"r²SCAN": 12.7, "HSE06": 12.0, "DD-r²SCAN": 12.8}}, "hop": {"largest_moves_between_its_ends": "Ru by (1.0, 1.0, 1.0) Å", "barrier_eV": {"r²SCAN": 1.57, "HSE06": 1.72, "DD-r²SCAN": 1.67}, "migration_dipole_eV": {"r²SCAN": [6.3, 6.0, 6.8, 0.3, 0.0, 0.9], "HSE06": [5.8, 6.6, 7.6, 0.5, -0.3, 0.7], "DD-r²SCAN": [6.3, 6.4, 7.3, 0.3, -0.3, 0.8]}, "migration_volume_Å3": {"r²SCAN": 11.6, "HSE06": 12.2, "DD-r²SCAN": 11.7}, "slopes_of_the_barrier": {"meV_per_%_of_biaxial_strain": {"(0 0 1)": {"r²SCAN": -65, "HSE06": -59, "DD-r²SCAN": -65}, "(0 1 0)": {"r²SCAN": -81, "HSE06": -78, "DD-r²SCAN": -81}, "(1 0 0)": {"r²SCAN": -74, "HSE06": -92, "DD-r²SCAN": -83}}, "meV_per_%_of_strain_under_uniaxial_stress": {"[1 1 0], [1 0 1]": {"r²SCAN": -40, "HSE06": -35, "DD-r²SCAN": -38}, "[1 -1 0]": {"r²SCAN": -23, "HSE06": -22, "DD-r²SCAN": -24}, "[1 0 -1]": {"r²SCAN": -39, "HSE06": -41, "DD-r²SCAN": -43}, "[0 1 1]": {"r²SCAN": -40, "HSE06": -50, "DD-r²SCAN": -43}, "[0 1 -1]": {"r²SCAN": -33, "HSE06": -40, "DD-r²SCAN": -37}}}, "classical_rates_with_an_assumed_prefactor_of_1e13_per_s": {"at_400_°C": {"log10_of_hops_per_s": {"r²SCAN": 1.3, "HSE06": 0.1, "DD-r²SCAN": 0.5}, "factor_at_1_GPa_of_pressure": {"r²SCAN": 0.29, "HSE06": 0.27, "DD-r²SCAN": 0.28}, "range_of_the_methods_in_decades": 1.1}}}, "agreement_of_the_methods": "Each of the defect's volumes and slopes has 3 to 4 methods. Of the 13 that aren't close to zero, they differ on the sign of 1 (the volume of the lowest form at the conduction band), and their range is a median 10% of the largest size.", "series_in_r²SCAN": {"hydrostatic_pressure": {"volume_change_%": [-1.5, 0.0, 1.5], "pressure_GPa": [1.36, 0.0, -1.27], "lowest_form": {"mean_distance_from_Ru_to_its_4_nearest_Ga_Å": [2.559, 2.565, 2.571]}, "saddle": {"mean_distance_from_Ru_to_its_3_nearest_P_Å": [2.348, 2.359, 2.37]}, "barrier_eV": [1.665, 1.569, 1.474]}, "biaxial_strain_on_(0 0 1)_unless_another_is_named": {"strain_%": [-2.0, -1.0, 0.0, 1.0, 2.0], "stress_GPa": [-3.24, -1.57, 0.0, 1.46, 2.83], "volume_change_per_unit_strain": 1.15, "lowest_form": {"mean_distance_from_Ru_to_its_4_nearest_Ga_Å": [2.555, 2.56, 2.565, 2.57, 2.575]}, "saddle": {"plane": ["(0 0 1)", "(0 0 1)", null, "(0 1 0)", "(0 1 0)"], "mean_distance_from_Ru_to_its_3_nearest_P_Å": [2.349, 2.353, 2.359, 2.371, 2.377]}, "barrier_eV": [1.647, 1.621, 1.569, 1.483, 1.319]}, "uniaxial_stress_along_[1 1 0]_unless_another_is_named": {"strain_%": [-1.0, 0.0, 1.0], "stress_GPa": [-1.52, 0.0, 1.45], "volume_change_per_unit_strain": 0.56, "lowest_form": {"mean_distance_from_Ru_to_its_4_nearest_Ga_Å": [2.562, 2.565, 2.568]}, "saddle": {"direction": ["[1 -1 0]", null, "[1 1 0]"], "mean_distance_from_Ru_to_its_3_nearest_P_Å": [2.354, 2.359, 2.362]}, "barrier_eV": [1.587, 1.569, 1.524]}}, "run_times": ["r²SCAN relaxation and search for lower states of the perfect supercell, in the DFT code (256 atoms): 176 s on 32 vCPUs (AMD EPYC).", "r²SCAN relaxation and search for lower states, in the DFT code (257 atoms): 494 s on 32 vCPUs (AMD EPYC 9755).", "r²SCAN relaxations and searches for lower states under strain of the perfect supercell, in the DFT code, 5 runs (256 atoms): 316 to 649 s each on 32 vCPUs (AMD EPYC).", "r²SCAN relaxations and searches for lower states under strain, in the DFT code (257 atoms): 3,559 s on 32 vCPUs (AMD EPYC 9755).", "r²SCAN saddle search and search for lower states, in the DFT code (257 atoms): 7,367 s on 32 vCPUs (AMD EPYC 9755).", "r²SCAN saddle searches and searches for lower states under strain, in the DFT code (257 atoms): 15,420 s on 32 vCPUs (Intel Xeon 6975P-C).", "HSE06 relaxation and search for lower states of the perfect supercell, in the DFT code (256 atoms): 56 s on one H200.", "HSE06 relaxation and search for lower states, in the DFT code (257 atoms): 85 s on one H100.", "HSE06 saddle search and search for lower states, in the DFT code (257 atoms): 244 s on one H100.", "PBEsol relaxation and search for lower states of the perfect supercell, in the DFT code (256 atoms): 196 s on 16 vCPUs (AMD EPYC).", "PBEsol relaxation and search for lower states, in the DFT code (257 atoms): 265 s on 16 vCPUs (Intel Xeon 6975P-C).", "PBEsol saddle search and search for lower states, in the DFT code (257 atoms): 6,992 s on 16 vCPUs (Intel Xeon 6975P-C).", "DD-r²SCAN relaxation and search for lower states of the perfect supercell, in the DFT code (256 atoms): 72 s on one H100.", "DD-r²SCAN relaxation and search for lower states, in the DFT code (257 atoms): 152 s on one H100.", "DD-r²SCAN saddle search and search for lower states, in the DFT code (257 atoms): 272 s on one H100."]}